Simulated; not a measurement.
{"formula": "AcMo(BO3)2", "space_group": "R-3", "property": "relaxed structure and formation energy", "method": {"name": "r²SCAN+U (U = 2.7 eV on Mo)", "program": "our DFT code", "known_error": "On oxides and halides with a U in our tests, it missed measured formation enthalpies by 0.03 eV per atom and volumes by 1% on average."}, "notes": ["A learned potential took the relaxation's first steps, and DFT finished it. No distortion of lower symmetry was looked for, except any that an order of spins or orbitals brings, so the crystal may be unstable against one.", "The values with spin–orbit coupling rest on a further run, with no atom moved and the spins started along c. All the others leave it out.", "The hull is built from a list of measured and predicted phases of these elements, in the same method. Most of those were relaxed by a learned potential and then loosely by DFT, which in a few left the potential's cell as it was.", "The energies of the metals with a U, and of O₂, F₂ and Cl₂, each have a shift that is fitted to measured formation enthalpies.", "The formation energy is relative to fcc Ac, Mo's fitted energy, α-rhombohedral B and O₂'s fitted energy.", "Our list of phases has no other structure of this formula, so none was compared.", "In r²SCAN+U, our DFT code puts Mo₂O₃, of which our lists have no measured sample, 0.2 eV per Mo below a mixture of Mo and MoO₂, with the metal at its fitted energy. VASP, whose U acts on other orbitals, puts it 0.1 eV above. So the energy of a reaction in which trivalent Mo changes its valence is unsure by a few tenths of an eV per Mo, which can bear on the energy above the hull. The U also works against Mo–Mo bonds, and removes the pairs of MoO₂'s measured structure.", "Actinium has no stable isotope, so this crystal is radioactive.", "The gap in r²SCAN+U may be too narrow, but a U on Mo or W can also open a gap in a crystal that is really a metal.", "r²SCAN+U can choose the wrong magnetic order, or give one to a crystal that really has none."], "caution": "Some of these results are doubtful; see the notes after them.", "structure": {"cell": {"a": 5.048, "c": 16.923}, "sites": [["Ac", "3a", 0, 0, 0], ["Mo", "3b", 0, 0, 0.5], ["B", "6c", 0, 0, 0.239], ["O", "18f", 0.0401, 0.422, 0.909]], "relaxed_in": "r²SCAN+U (U = 2.7 eV on Mo)", "before_relaxation": {"source": "a calculated one from the Alexandria database", "space_group": "R-3", "cell": {"a": 5.09, "c": 17.153}, "sites": [["Ac", "3a", 0, 0, 0], ["Mo", "3b", 0, 0, 0.5], ["B", "6c", 0, 0, 0.2395], ["O", "18f", 0.042, 0.4187, 0.9093]]}}, "values": {"formation_energy_eV_per_atom": -2.893, "energy_above_hull_meV_per_atom": 26, "band_gap_eV": 4.0, "gap_is_direct": false, "least_direct_gap_eV": 4.18, "density_g_per_cm3": 5.88, "volume_Å3_per_atom": 12.45, "magnetic_order": "ferromagnetic", "kind_of_order_is_decided_in_this_method": false, "net_moment_μB_per_formula_unit": 3.0, "formation_energy_with_spin_orbit_eV_per_atom": -2.891, "band_gap_with_spin_orbit_eV": 4.0, "dimensions_of_bonding": 3, "is_polar": false, "nearest_neighbours_Å": {"B–O": 1.38, "Mo–O": 2.13, "Ac–O": 2.55}, "neighbours": {"Ac": "6 O at 2.55 Å [AcO₆ octahedron; 6 more O at 3.39 Å]", "Mo": "6 O at 2.13 Å [MoO₆ octahedron]", "B": "3 O at 1.38 Å", "O": "1 B at 1.38 Å, 1 Mo at 2.13 Å (B–O–Mo 127°) and 1 Ac at 2.55 Å"}, "lowest_mixture_of_other_formulas": [{"formula": "AcBO3", "space_group": "Pnma", "share_of_atoms": 0.5, "formation_energy_eV_per_atom": -3.455, "structure_is_by_analogy": true}, {"formula": "MoBO3", "space_group": "R-3c", "share_of_atoms": 0.5, "formation_energy_eV_per_atom": -2.383, "structure_is_by_analogy": true}], "energy_above_that_mixture_meV_per_atom": 26}, "notes_on_the_results": {"notes": ["Through its 6 O, Ac shares corners with 6 Mo and 6 B. Through its 6 O, Mo shares corners with 6 Ac and 6 B. Through its 3 O, B shares corners with 3 Ac and 3 Mo.", "The magnetic order is undecided, since the lowest states are too close to rank with confidence.", "The gap depends on the order: in r²SCAN+U and on the same k-points, another state, with opposed spins and no net moment, has a gap that is 0.22 eV wider.", "Occupations of the d shells' natural orbitals, out of 1 for each spin, with U = 2.7 eV on Mo: Mo, majority 0.99 × 3, 0.28 × 2 and minority 0.24 × 2, 0.08 × 3.", "The band gap is indirect, from the zone-boundary point k = (0.5, 0, 0.5) to the zone-boundary point k = (0, 0.5, 1). Both edges of the gap belong to the majority spin. The least direct gap within one spin lies at the zone-boundary point k = (0, 0.5, 1). Here k is in the reciprocal axes of the conventional cell."]}, "run_times": {"relaxation_and_ground_state": ["The learned potential PET-MAD, first guess at the structure, which DFT may not use (10 atoms): 10 s on 4 vCPUs (Intel Xeon).", "Our DFT code, r²SCAN+U single point, 5 runs: from 5 s (10 atoms, 4×4×4 k-mesh, light settings) to 30 s (10 atoms, 320 k-points, spin-polarised) on 4 vCPUs (AMD EPYC), summing to 68 s.", "Our DFT code, r²SCAN+U single point, 6 runs (spin-polarised): from 8 s (20 atoms, 32 k-points, light settings) to 25 s (10 atoms, 400 k-points) on 16 vCPUs, summing to 1.7 min.", "Our DFT code, r²SCAN+U relaxation (10 atoms, 81 k-points, spin-polarised, 8 steps): 33 s on 16 vCPUs (AMD EPYC).", "Our DFT code, r²SCAN+U single point with band energies, 3 runs (10 atoms, 400 k-points, spin-polarised): from 11 s (bands at 44 k-points) to 18 s (bands at 90 k-points) on 16 vCPUs, summing to 42 s.", "Our DFT code, r²SCAN+U single point with band energies (10 atoms, 4×4×4 k-mesh, bands at 14 k-points, spin-polarised): 16 s on 4 vCPUs (AMD EPYC).", "Our DFT code, r²SCAN+U+SOC single point with band energies (10 atoms, 4×4×4 k-mesh, bands at 14 k-points): 20 s on 16 vCPUs (AMD EPYC).", "Together these used 59 vCPU-minutes."]}}